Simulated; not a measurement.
{"material": "amorphous B₄₄Si₃₄Na₂₂ oxide", "nominal_atomic_percent": {"B": 17.96, "Na": 8.98, "O": 59.18, "Si": 13.88}, "how_its_cells_were_made": "The learned potential PET-MAD-S 1.6 cooled 6 melts of about 100 atoms (starting temperature 3900 to 4400 K) at 110 to 120 K/ps, with its pressure corrected to DFT's, to 45% of their starting temperature, and then to 300 K in a few ps. VASP, in r²SCAN+rVV10 without spin, then relaxed each glass's atoms and volume at 0 K. Springs kept the hot anions from pairing. So fast a quench leaves more disorder than a real glass has, and the composition may really crystallise or unmix.", "cell": "Number 4 of 6. One cell's values scatter about the glass's.", "atoms_in_the_cell": {"B": 17, "Na": 9, "O": 58, "Si": 14}, "structure": {"method": "A learned potential's quench, last relaxed in r²SCAN+rVV10 by our DFT code.", "cubic_cell_side_angstrom": 11.107, "positions_angstrom": {"B": [[4.21, 7.0, 10.5], [10.23, 8.9, 7.72], [4.03, 4.75, 0.3], [6.53, 9.19, 7.39], [1.53, 7.61, 4.79], [8.19, 5.39, 10.59], [8.77, 4.8, 1.84], [1.38, 9.57, 7.74], [3.59, 3.57, 1.73], [7.59, 9.44, 0.94], [6.81, 1.11, 9.61], [4.18, 4.72, 8.95], [7.75, 3.02, 6.37], [3.32, 6.9, 5.05], [10.3, 5.86, 9.27], [5.65, 7.83, 5.41], [10.14, 5.37, 6.8]], "Na": [[0.6, 4.64, 2.65], [5.8, 6.57, 1.97], [7.53, 6.64, 7.78], [1.98, 6.76, 8.1], [1.47, 3.82, 9.4], [9.66, 7.49, 1.04], [6.6, 2.87, 0.99], [3.36, 8.79, 2.16], [3.97, 1.56, 9.12]], "O": [[5.64, 1.14, 5.77], [3.76, 5.6, 4.66], [9.69, 9.55, 8.77], [3.13, 0.87, 6.47], [2.94, 3.95, 0.39], [3.92, 2.99, 5.05], [7.83, 0.12, 9.61], [7.28, 3.87, 7.35], [7.36, 2.5, 9.81], [5.15, 9.56, 7.67], [9.36, 6.01, 10.34], [4.06, 2.26, 1.74], [7.99, 1.71, 6.63], [7.2, 8.73, 8.63], [7.31, 5.11, 9.57], [9.68, 5.88, 7.99], [8.59, 1.31, 3.59], [6.18, 1.15, 2.71], [4.35, 7.64, 5.67], [0.26, 8.08, 4.62], [0.75, 1.89, 6.05], [1.85, 1.85, 8.56], [8.5, 9.06, 10.98], [10.0, 6.09, 5.65], [6.24, 9.48, 0.38], [6.13, 7.74, 4.07], [4.31, 10.82, 1.48], [4.79, 4.55, 1.41], [9.81, 5.53, 2.09], [8.82, 7.93, 4.19], [0.46, 5.77, 9.47], [2.57, 7.66, 3.89], [0.46, 8.55, 7.8], [5.81, 0.94, 10.73], [4.09, 7.38, 0.63], [9.53, 8.51, 6.62], [4.35, 5.52, 10.27], [8.01, 10.72, 1.55], [7.83, 5.03, 0.76], [7.99, 3.53, 5.13], [4.11, 10.18, 10.06], [1.51, 4.21, 4.97], [3.17, 4.9, 8.21], [4.24, 7.63, 9.29], [7.23, 10.33, 6.85], [6.06, 1.15, 8.34], [8.35, 3.65, 2.53], [7.26, 10.13, 3.95], [10.4, 3.14, 4.22], [6.57, 8.09, 6.38], [3.86, 0.64, 3.91], [0.97, 10.76, 7.25], [7.59, 8.34, 1.98], [5.16, 3.74, 8.94], [2.79, 3.97, 2.83], [2.62, 9.26, 8.16], [10.65, 4.1, 6.75], [2.05, 6.94, 5.87]], "Si": [[8.23, 9.68, 9.49], [4.12, 1.41, 5.33], [6.71, 0.72, 6.92], [7.54, 0.26, 2.94], [5.19, 10.62, 0.08], [8.83, 2.88, 3.89], [9.95, 7.68, 5.29], [3.05, 4.2, 4.42], [6.79, 3.69, 8.9], [1.66, 1.14, 7.18], [7.47, 8.56, 3.58], [0.28, 3.31, 5.52], [4.58, 0.96, 2.5], [4.1, 9.18, 8.77]]}}, "density": {"method": "The volume that VASP's r²SCAN+rVV10 gave after the learned potential's quench.", "known_error": "It was 4% from the measured density (root mean square) in 45 oxide glasses and dense films.", "g_per_cm3": 2.07}, "thermal_conductivity": {"method": "Calculated by the harmonic theory of Allen and Feldman, in r²SCAN+rVV10 without spin, by our plane-wave PAW DFT code. That relaxed the cell's atoms again at its volume, to 0.003 eV/Å, and found its force constants by perturbation theory, at 500 eV and Γ. They were interpolated to 4×4×4 wavevectors, with the long-ranged forces of the Born charges. A mode's diffusivity sums its couplings to the others by the heat flux, and we gave that sum's delta function a Gaussian's standard deviation of 1.6 meV, which is four spacings of the lower half of the modes. The modes have Bose–Einstein statistics, and the structure is frozen at every temperature. Anharmonicity, the long free paths of sound waves, any electrons' heat and a film's interfaces are left out.", "known_error": "It usually reads low, and it failed its check on films. For about 55 bulk oxide glasses at room temperature, it gave a median 0.8 of the measured value, and 0.65 to 1.1 for eight in ten. About a quarter of those were measured as diffusivities, which we multiplied by our own heat capacities. For 19 oxide and nitride films the median was 0.8 too, but that range was 0.5 to 1.6, and it predicted the changes between one laboratory's films no better than assuming none. In–Zn and In–Ga–Zn oxides read 0.45 to 0.75, and no oxide of Hf or Zr could be checked. Other temperatures are nearly unchecked, and the cold values can be much lower still, as Si₃N₄'s was at 100 K.", "at_300_k_w_per_m_k": 0.686, "along_x_y_and_z_at_300_k_w_per_m_k": [0.65, 0.649, 0.76], "by_temperature_w_per_m_k": {"100 K": 0.346, "150 K": 0.474, "200 K": 0.565, "250 K": 0.634, "300 K": 0.686, "400 K": 0.761, "500 K": 0.81, "600 K": 0.843}}, "dielectric_response": {"method": "Perturbation theory in r²SCAN+rVV10 by our DFT code, on a shifted 2×2×2 mesh, with the ions' part from the harmonic modes at Γ. One soft mode can dominate that part in a cell.", "known_error": "These weren't themselves checked against measurements. In 356 oxide cells both constants were a median 2% above those of a method in VASP, whose static constant erred by about 25% against measured oxides. That one was 1.6 to 1.8 times too high for five of nine films with much La or Zr, and only 0.4 to 0.6 of the four highest measured constants, those of Nb₂O₅, SrTa₂O₆, LaLuO₃ and a bismuth borate.", "electronic_dielectric_constant": 2.11, "static_dielectric_constant": 4.96, "mean_born_charges_e": {"B": 2.14, "Na": 1.06, "O": -1.56, "Si": 3.17}}, "run_times": ["r²SCAN+rVV10 relaxation, perturbation theory with a field and Allen–Feldman sums in our DFT code (98 atoms): 563 s on 16 vCPUs (AMD EPYC)."]}